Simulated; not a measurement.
{"material": "amorphous Sn₄₁In₃₄Ga₂₅ oxide", "family": "amorphous oxide semiconductors", "design": {"base": "Sn", "second": "In", "second_percent": 34, "third": "Ga", "third_percent": 25, "fourth": null, "fourth_percent": 0}, "nominal_atomic_percent": {"Ga": 9.24, "In": 12.57, "O": 63.03, "Sn": 15.16}, "method": "One cell of this glass, which learned potentials quenched from the melt and DFT then relaxed. One cell's values scatter about the glass's. Springs kept the hot anions from pairing. So fast a quench leaves more disorder than a real glass has, and the composition may really crystallise or unmix. VASP then calculated the cells in r²SCAN+rVV10 at one k-point, without spin. A cell counts as relaxed if no force is over 0.15 eV/Å. A learned potential proposes how the ions follow a strain or a field, and directions in which it slides are pinned. That can leave one cell's modulus a fifth too high. The moduli are Voigt's averages, an upper bound. Neighbours are counted within 1.32 times the cation's usual distance to its three nearest anions, and their means are over the cations. The mean bond length averages each kind of bond's median. The formation energy is from the elements' crystals and molecules, whose runs had their own cutoff and k-meshes, with no correction. The electrons' responses are plain r²SCAN's. ε∞ is from our DFT code, by perturbation theory on a 3×3×3 mesh, with the cells as VASP had relaxed them. The ions' part of κ is VASP's, with Born charges from a finite field at one k-point. The spectrum is VASP's, of independent electrons on a 3×3×3 mesh, with the empty bands raised by HSE06's shift. Tauc's line is fitted where α is 30,000 to 200,000 per cm, and no gap is given where it ends well below the cells' lowest transitions. The index is at 633 nm, from our DFT code's ε∞, with that spectrum's dispersion.", "check_against_measurements": {"summary": "Against measurements on dense films and bulk glasses of oxides and oxynitrides, this method's mean error, and its root-mean-square error in a change, were: density 1% low and 5% (45 cases); Young's modulus 18% low and 21% (29 cases); index 1% high and 3% (34 cases); dielectric constant κ 3% low and 37% (76 cases); Tauc gap 13% low and 23% (31 cases, and 1 with no value). Over amorphous materials of all sorts, they were 1% high and 2% for 50 bond lengths, and 1% high and 13% for 53 coordination numbers. No formation energy or thermal conductivity was compared. Those cases had ε∞ from VASP's finite field at one k-point, so the index and κ with our DFT code's ε∞ haven't been compared with measurements.", "properties": {"density": {"bar": "met", "least_change_taken_as_resolved": "12%"}, "Young's modulus": {"bar": "missed, with an error in a change of 21% (23% among films), against a bar of 11% and 64% for predicting no change", "least_change_taken_as_resolved": "26%"}, "refractive index": {"bar": "missed, with an error in a change of 4.1% among films, against a bar of 3.5% and 19% for predicting no change", "least_change_taken_as_resolved": "7%"}, "dielectric constant κ": {"bar": "missed, with an error in a change of 37% (45% among films), against a bar of 15% and 90% for predicting no change", "least_change_taken_as_resolved": "57%"}, "mean bond length": {"bar": "missed, with an error in a change of 2.7% among films, against a bar of 2% and 22% for predicting no change", "least_change_taken_as_resolved": "4%"}, "mean coordination number": {"bar": "missed, with an error in a change of 13% (15% among films), against a bar of 10% and 69% for predicting no change", "least_change_taken_as_resolved": "17%"}}}, "atoms_in_the_cell": {"Ga": 10, "In": 12, "O": 63, "Sn": 15}, "density_g_per_cm3": 6.407, "youngs_modulus_gpa": 127.356, "mean_coordination": 5.432, "mean_bond_length_angstrom": 2.052, "formation_energy_ev_per_atom": -1.819, "static_dielectric_constant": 14.526, "refractive_index": 2.128, "bulk_modulus_gpa": 117.239, "shear_modulus_gpa": 48.279, "electronic_dielectric_constant": 4.278, "hse06_gap_between_levels_at_gamma_ev": 2.206, "failures": [], "structure_from_the_learned_potential": {"cubic_cell_side_angstrom": 10.815, "positions_angstrom": {"Ga": [[1.373, 2.523, 2.699], [1.311, 10.12, 10.543], [3.919, 0.254, 10.612], [3.359, 1.448, 4.249], [1.519, 6.996, 0.614], [5.443, 10.147, 8.06], [2.183, 4.324, 5.561], [9.858, 1.431, 10.384], [8.543, 5.932, 2.256], [6.17, 6.847, 7.456]], "In": [[7.603, 3.483, 7.204], [5.925, 10.795, 4.524], [4.485, 2.652, 7.404], [8.514, 8.214, 4.908], [0.77, 6.802, 3.853], [4.863, 6.457, 2.93], [9.69, 3.771, 4.404], [4.659, 7.812, 10.583], [7.837, 8.894, 9.636], [0.37, 8.343, 7.639], [8.598, 1.379, 2.472], [10.105, 9.283, 1.702]], "O": [[4.944, 1.599, 0.558], [6.905, 5.593, 3.2], [1.609, 9.299, 5.961], [0.476, 8.479, 0.23], [1.684, 2.099, 8.189], [8.292, 1.795, 0.436], [1.694, 0.783, 3.402], [6.264, 2.774, 8.56], [2.419, 3.202, 1.289], [9.465, 9.926, 5.7], [8.69, 7.818, 2.648], [2.417, 3.148, 4.147], [3.2, 4.269, 7.106], [5.056, 8.375, 1.858], [6.872, 0.179, 2.618], [0.908, 8.902, 3.343], [6.328, 3.678, 0.299], [5.179, 1.925, 3.983], [10.348, 7.205, 5.812], [9.705, 10.624, 3.236], [0.721, 0.895, 6.209], [6.837, 7.457, 0.031], [4.831, 6.549, 6.299], [7.397, 5.51, 8.38], [7.756, 7.192, 6.486], [0.293, 5.722, 0.853], [5.028, 9.755, 10.025], [6.694, 8.816, 4.124], [8.517, 5.336, 0.434], [7.889, 2.937, 3.623], [2.407, 7.108, 2.235], [2.802, 6.992, 10.159], [10.751, 3.027, 10.604], [0.387, 3.892, 5.925], [5.034, 6.193, 9.014], [2.155, 7.066, 7.554], [7.165, 0.192, 9.046], [6.598, 0.038, 6.519], [6.344, 8.512, 8.242], [9.308, 9.303, 8.255], [10.705, 0.191, 0.551], [5.869, 3.647, 6.034], [3.969, 9.484, 7.011], [3.717, 3.791, 9.821], [2.876, 9.696, 0.846], [10.395, 2.64, 2.823], [1.46, 9.846, 8.701], [8.242, 9.645, 0.704], [4.561, 4.34, 2.973], [8.485, 4.708, 5.778], [9.596, 4.057, 8.247], [9.768, 1.191, 8.593], [8.893, 1.97, 6.367], [3.962, 10.505, 3.78], [4.185, 0.811, 8.535], [9.982, 5.577, 3.371], [1.333, 4.705, 9.22], [2.255, 0.989, 10.525], [4.919, 5.779, 0.826], [10.12, 6.686, 8.742], [3.498, 1.342, 6.082], [3.919, 7.914, 4.157], [2.254, 6.057, 5.003]], "Sn": [[6.135, 3.711, 4.069], [0.371, 10.493, 4.643], [3.304, 7.769, 6.054], [6.956, 9.043, 2.114], [8.527, 0.104, 7.267], [10.731, 2.47, 7.298], [9.221, 5.981, 7.105], [4.392, 3.76, 0.991], [3.05, 9.068, 2.74], [6.646, 5.506, 10.312], [10.265, 5.016, 10.046], [3.068, 5.611, 8.666], [6.591, 1.781, 10.241], [1.892, 2.895, 10.057], [2.449, 0.126, 7.303]]}}, "structure_relaxed_by_dft": {"cubic_cell_side_angstrom": 10.802, "positions_angstrom": {"Ga": [[1.367, 2.498, 2.673], [1.304, 10.112, 10.528], [3.916, 0.255, 10.595], [3.361, 1.455, 4.245], [1.528, 6.991, 0.598], [5.449, 10.137, 8.053], [2.178, 4.326, 5.548], [9.852, 1.43, 10.373], [8.517, 5.92, 2.258], [6.158, 6.827, 7.438]], "In": [[7.601, 3.471, 7.215], [5.931, 10.801, 4.51], [4.477, 2.661, 7.423], [8.519, 8.218, 4.899], [0.773, 6.776, 3.797], [4.797, 6.444, 2.92], [9.674, 3.748, 4.402], [4.657, 7.814, 10.575], [7.832, 8.875, 9.637], [0.358, 8.329, 7.635], [8.582, 1.376, 2.469], [10.085, 9.265, 1.697]], "O": [[4.931, 1.603, 0.588], [6.864, 5.597, 3.184], [1.608, 9.292, 5.939], [0.461, 8.463, 0.212], [1.689, 2.096, 8.183], [8.283, 1.804, 0.435], [1.694, 0.757, 3.387], [6.26, 2.763, 8.569], [2.422, 3.214, 1.284], [9.471, 9.916, 5.714], [8.685, 7.807, 2.646], [2.399, 3.135, 4.137], [3.187, 4.263, 7.099], [5.04, 8.375, 1.858], [6.848, 0.192, 2.584], [0.915, 8.883, 3.32], [6.329, 3.674, 0.307], [5.184, 1.943, 3.982], [10.342, 7.191, 5.806], [9.672, 10.598, 3.248], [0.743, 0.915, 6.175], [6.838, 7.444, 0.056], [4.78, 6.533, 6.314], [7.398, 5.496, 8.372], [7.732, 7.165, 6.444], [0.299, 5.715, 0.873], [5.081, 9.76, 10.051], [6.698, 8.829, 4.124], [8.507, 5.325, 0.433], [7.868, 2.953, 3.599], [2.441, 7.092, 2.216], [2.806, 7.013, 10.119], [10.743, 3.03, 10.596], [0.381, 3.899, 5.923], [5.037, 6.181, 9.008], [2.125, 7.049, 7.53], [7.182, 0.195, 9.038], [6.593, 0.032, 6.515], [6.342, 8.492, 8.24], [9.293, 9.272, 8.246], [10.694, 0.197, 0.581], [5.86, 3.657, 6.05], [3.956, 9.468, 7.027], [3.732, 3.782, 9.795], [2.875, 9.667, 0.821], [10.374, 2.612, 2.822], [1.454, 9.842, 8.681], [8.233, 9.646, 0.706], [4.532, 4.328, 2.982], [8.47, 4.69, 5.775], [9.594, 4.032, 8.248], [9.789, 1.163, 8.576], [8.885, 1.959, 6.35], [3.977, 10.513, 3.748], [4.183, 0.805, 8.55], [9.959, 5.555, 3.378], [1.343, 4.721, 9.235], [2.244, 0.998, 10.529], [4.894, 5.767, 0.826], [10.093, 6.675, 8.743], [3.517, 1.341, 6.084], [3.916, 7.931, 4.158], [2.252, 6.055, 4.965]], "Sn": [[6.125, 3.729, 4.084], [0.371, 10.473, 4.631], [3.273, 7.776, 6.04], [6.942, 9.033, 2.112], [8.521, 0.099, 7.268], [10.728, 2.464, 7.284], [9.208, 5.975, 7.088], [4.395, 3.752, 0.992], [3.055, 9.076, 2.729], [6.637, 5.499, 10.305], [10.254, 5.01, 10.042], [3.072, 5.618, 8.642], [6.578, 1.765, 10.247], [1.898, 2.902, 10.045], [2.448, 0.135, 7.293]]}}, "run_times": ["r²SCAN response to a field in our DFT code, 4 runs (100 to 103 atoms): 27 to 32 s each on one H100."]}